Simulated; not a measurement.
{"guest": "P", "face": "IrAl(110)", "about": "P in place of Al, from the face inwards. That bears on whether it gathers at the face of a growing film of IrAl, or is buried in it. The face was cut from the crystal with a = 3.01 Å, with Al and Ir outermost.", "method": "Plane-wave PAW DFT in VASP 6.6.1, with its usual datasets at 450 eV. rev-vdW-DF2 made the structures, from the proposals of the learned potential PET-MAD. RPBE, BEEF-vdW and r²SCAN+rVV10 are single points on those, with all lengths scaled to each one's own lattice. The face is an ideal one, in a small cell with no other defect, and energies are electronic unless they say otherwise. The slab is Al24Ir24, 10.8 Å thick with its lowest 16 atoms held, in a cell of 0.51 nm² by 24.1 Å. Its k-mesh is 3×3 for structures and 5×5 for energies, which are extrapolated from a Gaussian smearing of 0.2 eV, and have a dipole correction. The slab's runs have no spin, and each state was tested for a magnet from one start in rev-vdW-DF2. Against rev-vdW-DF2's, lengths are +0.8% in RPBE, +0.5% in BEEF-vdW, -0.5% in r²SCAN+rVV10. The guest is counted from PH3 less 3/2 H2, in the gas, and the atom that it replaces from solid Al, which needn't be in equilibrium with this compound.", "search": "One Al atom was replaced in each of 3 of its planes. At each site, PET-MAD relaxed 32 starts up to 1.5 Å off the site, and DFT the lowest one or two that stayed within 2.4 Å of it and left the other atoms on theirs. Any structure in which whole planes of the film had slid was set aside, even if lower, since these values are for the unfaulted film. The guest may be lower between the atoms, on top of the face, or where a neighbour has filled the site, none of which is sought here, and nor is any barrier.", "known_errors": ["Our check against measurements, mostly quoted ones, had only lone atoms in pure metals, with no halogen and only two on a lattice site. It added the interstitials' zero-point energies. For the deepest H's energy against the enthalpy of solution in the bulk, in 14 cases (H), rev-vdW-DF2 was off by a mean 0.11 eV (24% of their mean size), and by 21% in the changes between them, which met our mark. The first figure is 42% in RPBE, 52% in BEEF-vdW and 23% in r²SCAN+rVV10. For the face's state against the deepest, beside the enthalpy of segregation, in 15 cases (C, S, Si and H), rev-vdW-DF2 was off by a mean 0.29 eV (23% of their mean size), and by 56% in the changes between them, which missed our mark. The first figure is 25% in RPBE, 25% in BEEF-vdW and 30% in r²SCAN+rVV10. Those on a lattice site were off by 0.70 eV (50%) and 0.75 eV (79%), against measurements that we had marked beforehand as weak.", "In random samples, the differences between a case's states and tops moved by a mean 0.01 eV (1% of their mean size) and at most 0.10 eV, in 174 cases, with two more k-points each way in rev-vdW-DF2. Lone atoms' formation energies then moved by a mean 0.01 eV (1% of their mean size) and at most 0.14 eV, in 171 cases. The Bader charges' grid wasn't tested.", "Our DFT code, a second code with its own datasets, differed on the energies between states and tops by a mean 0.02 eV (1% of their mean size) and at most 0.14 eV, in 122 cases, and in r²SCAN+rVV10 by a mean 0.02 eV (1% of their mean size) and at most 0.15 eV, in 122 cases. It didn't repeat the formation energies.", "On lattice sites, a larger slab moved those differences in rev-vdW-DF2 by a mean 0.11 eV (13% of their mean size) and at most 0.53 eV, in 18 cases, and the formation energies by a mean 0.09 eV (5% of their mean size) and at most 0.59 eV, in 20 cases.", "Between the atoms, a larger slab moved those differences in rev-vdW-DF2 by a mean 0.08 eV (4% of their mean size) and at most 0.37 eV, in 9 cases, and the formation energies by a mean 0.05 eV (4% of their mean size) and at most 0.20 eV, in 9 cases.", "With three times the starts, on the same potential, 1 of 119 states and 1 of 15 tops were new or over 0.05 eV lower."], "sites": [{"site_under_the_outermost_atoms_Å": 0.0, "the_guest_lies": "in the site", "formation_energy_eV": {"rev-vdW-DF2": 0.73, "RPBE": 1.15, "BEEF-vdW": 0.87, "r²SCAN+rVV10": 0.91, "range": "0.42 eV, 46% of their mean size", "signs": "agree"}, "energy_over_that_at_4.4_Å_eV": {"rev-vdW-DF2": -1.7, "RPBE": -1.73, "BEEF-vdW": -1.75, "r²SCAN+rVV10": -2.01, "range": "0.31 eV, 17% of their mean size", "signs": "agree"}, "in_rev-vdW-DF2": {"move_off_the_site_Å": 0.01, "height_over_the_clean_face's_outermost_atoms_Å": 0.01, "nearest_neighbours_Å": {"Ir": [2.51, 2.51, 2.51, 2.51, 2.76, 2.76]}, "bader_charge_e": -0.02, "largest_move_of_a_film_atom_Å": 0.12, "it_and_its_neighbours_Å": "P 0.00 0.00 0.01; Ir -0.02 -2.49 -0.25; Ir -2.34 -0.85 -0.25; Ir 2.34 0.85 -0.25; Ir 0.02 2.49 -0.25; Ir 1.22 -0.86 -2.32; Ir -1.22 0.86 -2.32"}}, {"site_under_the_outermost_atoms_Å": 2.2, "the_guest_lies": "in the site", "formation_energy_eV": {"rev-vdW-DF2": 1.65, "RPBE": 2.12, "BEEF-vdW": 1.87, "r²SCAN+rVV10": 2.04, "range": "0.47 eV, 24% of their mean size", "signs": "agree"}, "energy_over_that_at_4.4_Å_eV": {"rev-vdW-DF2": -0.79, "RPBE": -0.75, "BEEF-vdW": -0.76, "r²SCAN+rVV10": -0.88, "range": "0.13 eV, 16% of their mean size", "signs": "agree"}, "in_rev-vdW-DF2": {"move_off_the_site_Å": 0.17, "height_over_the_clean_face's_outermost_atoms_Å": -2.08, "nearest_neighbours_Å": {"Ir": [2.33, 2.33, 2.54, 2.54, 2.54, 2.55, 2.78, 2.78]}, "bader_charge_e": 0.22, "largest_move_of_a_film_atom_Å": 0.15, "it_and_its_neighbours_Å": "P 0.00 0.00 -2.08; Ir 1.21 -0.86 -0.28; Ir -1.21 0.86 -0.28; Ir -0.01 2.53 -2.35; Ir -2.39 -0.84 -2.35; Ir 2.39 0.83 -2.35; Ir 0.01 -2.53 -2.35; Ir -1.22 0.86 -4.42; Ir 1.22 -0.86 -4.42"}}, {"site_under_the_outermost_atoms_Å": 4.4, "the_guest_lies": "in the site", "formation_energy_eV": {"rev-vdW-DF2": 2.43, "RPBE": 2.87, "BEEF-vdW": 2.63, "r²SCAN+rVV10": 2.92, "range": "0.49 eV, 18% of their mean size", "signs": "agree"}, "in_rev-vdW-DF2": {"move_off_the_site_Å": 0.04, "height_over_the_clean_face's_outermost_atoms_Å": -4.36, "nearest_neighbours_Å": {"Ir": [2.42, 2.42, 2.56, 2.56, 2.56, 2.56, 2.58, 2.58]}, "bader_charge_e": 0.18, "largest_move_of_a_film_atom_Å": 0.1, "it_and_its_neighbours_Å": "P 0.00 0.00 -4.36; Ir 1.19 -0.84 -2.43; Ir -1.19 0.84 -2.43; Ir 0.00 -2.56 -4.44; Ir 2.41 0.86 -4.44; Ir -2.41 -0.85 -4.44; Ir 0.00 2.56 -4.44; Ir -1.20 0.85 -6.48; Ir 1.20 -0.85 -6.48"}}], "run_times": ["a search with the learned potential PET-MAD, 4 runs (48 atoms): 44 to 53 s each on 16 vCPUs (AMD EPYC, Intel Xeon).", "rev-vdW-DF2 single point on a slab in our DFT code, 4 runs (48 atoms): 41 to 151 s each on 16 vCPUs (Intel Xeon).", "r²SCAN+rVV10 single point on a slab in our DFT code, 4 runs (48 atoms): 191 to 282 s each on 16 vCPUs (Intel Xeon)."]}